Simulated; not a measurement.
{"formula": "PuClF2", "space_group": "Cmcm", "property": "magnetic ground state among collinear orders", "method": {"name": "r²SCAN+U (U = 1 eV on Pu)", "program": "dft", "known_error": "Our tests don't give its error for the magnetic order of a compound of Np or Pu, and it can choose the wrong order, or give one to a crystal that really has none."}, "notes": ["The moments are spins alone, and a site's is that within a sphere whose radius is about 0.4 of its atom's shortest bond.", "The values with spin–orbit coupling rest on a further run, with no atom moved and the spins started along c. All the others leave it out. A small change in an actinide's spin doesn't show that the coupling matters little.", "The moments on plutonium are the spins alone, without the orbital moment, which opposes the spin and is usually as large or larger. The real moments on plutonium, and their order, may be quite different, or they may vanish. With five 5f electrons plutonium's real moment is about 1 μB at most, and with six it is zero, so a larger spin here doesn't mean a larger real moment."], "caution": "Some of these results are doubtful; see the notes after them.", "structure": {"cell": {"a": 3.966, "b": 10.113, "c": 7.03}, "sites": [["Pu", "4c", 0, 0.2264, 0.25], ["Cl", "4c", 0, 0.9456, 0.25], ["F", "8f", 0, 0.3217, 0.5623]], "relaxed_in": "r²SCAN+U (U = 1 eV on Pu)", "starting_structure": "a calculated one, made by putting other elements into a structure from the Materials Project or the Crystallography Open Database and relaxing it with the learned potential PET-OMat"}, "values": {"magnetic_order": "ferromagnetic", "kind_of_order_is_decided_in_this_method": false, "net_moment_μB_per_formula_unit": 5.0, "magnetisation_T": 0.83, "site_moments_μB": {"Pu": 4.49}, "with_spin_orbit": {"sizes_of_spin_moments_μB": {"Pu": 4.35}, "net_spin_moment_μB_per_formula_unit": 4.86}, "without_it_on_the_same_k_points": {"sizes_of_spin_moments_μB": {"Pu": 4.49}, "net_spin_moment_μB_per_formula_unit": 5.0}, "list_of_orders": [{"order": "parallel spins", "energy_meV_per_magnetic_atom": 0}, {"order": "spins opposed in none of the Pu–Pu pairs at 3.97 Å, half at 4.06 Å, none at 5.43 Å and half at 5.77 Å", "energy_meV_per_magnetic_atom": 0.4}, {"order": "spins opposed in none of the Pu–Pu pairs at 3.97 Å, all at 4.06 Å, none at 5.43 Å and all at 5.77 Å", "energy_meV_per_magnetic_atom": 0.7}, {"order": "spins opposed in none of the Pu–Pu pairs at 3.97 Å, half at 4.06 Å, half at 5.43 Å and half at 5.77 Å", "energy_meV_per_magnetic_atom": 1.3}, {"order": "spins opposed in all of the Pu–Pu pairs at 3.97 Å, half at 4.06 Å, half at 5.43 Å and none at 5.77 Å", "energy_meV_per_magnetic_atom": 1.6}]}, "ground_state": {"method": "r²SCAN+U", "program": "dft", "energy_above_hull_meV_per_atom": 9}, "notes_on_the_results": {"notes": ["By their coarse meshes of k-points, the list's energies can be several meV off.", "The magnetic order is undecided, since the lowest states are too close to rank with confidence. One of them has opposed spins and no net moment, and the values are for another.", "This is the lowest state found from 11 collinear starts. The list's distances and energies, per Pu, are from rougher runs with fewer k-points, on the structure relaxed from parallel spins. With the full k-points, and relaxed only where that promised a gain, the best other state lies 0.3 meV per Pu higher. The gap depends on the order: in r²SCAN+U and on the same k-points, another state, with opposed spins and no net moment, has a gap that is 0.05 eV wider. In the rougher runs, an opposed order at +2.2 meV per Pu has a gap in r²SCAN+U that is 0.23 eV wider than parallel spins'. The list leaves out further states, from +1.7 up.", "The electrons with a U may settle in several states, and this is the lowest that a search found in this cell."]}}